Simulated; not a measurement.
{"formula": "Tl2Mg(SeO3)2", "space_group": "R-3m", "property": "refractive index and optical absorption", "method": {"name": "r²SCAN by independent particles, moved to HSE06's gap, without excitons, local fields, phonons or spin–orbit coupling", "program": "dft", "known_error": "In our tests on 54 crystals with direct gaps over 1.2 eV, it missed the refractive index measured below the gap by 3% on average, while Abbe numbers were about a quarter too high, and absorption near the edge was often only half the measured."}, "notes": ["If p, d or f levels of Tl form a band edge, spin–orbit coupling mixes them, which can shrink the spread between polarisations.", "The onsets share the error of HSE06's gap. In our tests on 56 compounds of Tl, Pb or Bi, HSE06 without spin–orbit coupling missed the measured gap by 0.5 eV on average, and was usually too wide.", "Coordinates of k are in the reciprocal axes of the conventional cell.", "The remaining notes are on the crystal's structure and ground state.", "The gap in r²SCAN is typically 20 to 30% too narrow, by our tests.", "With spin–orbit coupling a gap in r²SCAN is usually too narrow, so it needn't be nearer the real one than the gap without."], "caution": "Some of these results are doubtful; see the notes after them.", "structure": {"cell": {"a": 5.568, "c": 19.464}, "sites": [["Tl", "6c", 0, 0, 0.1959], ["Mg", "3a", 0, 0, 0], ["Se", "6c", 0, 0, 0.3646], ["O", "18h", 0.1602, 0.8398, 0.599]], "relaxed_in": "r²SCAN", "starting_structure": "a guess, made by putting other elements into another crystal's structure, and relaxing or resizing it with learned potentials"}, "values": {"refractive_index_at_long_wavelengths": 2.09, "electronic_permittivity": 4.36, "refractive_index_at_589_nm": 2.16, "refractive_index_at_589_nm_by_polarisation": {"across c": 2.18, "along c": 2.12}, "birefringence_at_long_wavelengths": 0.059, "birefringence_at_589_nm": 0.054, "abbe_number": 21, "onset_of_direct_absorption_at_1_per_μm_eV": 4.27, "onset_above_band_gap_eV": 0.13, "onset_of_direct_absorption_at_10_per_μm_eV": 4.65, "direct_absorption_at_589_nm_per_μm": 0, "efficiency_of_an_ideal_solar_cell_0.5_μm_thick_by_direct_absorption_percent": 0.0}, "ground_state": {"method": "r²SCAN", "program": "dft", "energy_above_hull_meV_per_atom": 0, "magnetic_order": "none"}, "notes_on_the_results": {"notes": ["Every transition is moved up by 0.66 eV, which makes the least direct gap 4.27 eV, as in HSE06. The band gap in HSE06 is 4.14 eV, and without phonons nothing is absorbed between the two.", "The transition across r²SCAN's least direct gap, at a point near k = (0.02, 0.09, 0.04), is allowed: its Kane energy 2|p|²/m is 1.06 eV, as a mean over polarisations (0.09 across c and 3.0 along c).", "Some polarisation reaches 1 per μm at 4.27 eV, and at 4.35 eV all of them do, a spread of 0.09 eV. By axis, it is first reached at 4.35 eV across c and 4.27 eV along c.", "Up to 11 eV, the mean ε₂, smoothed by 0.1 eV, has peaks of 5.0 at 5.0 eV, 7.1 at 6.1 eV, 4.5 at 7.6 eV and 4.2 at 9.8 eV.", "Spin–orbit coupling, which is left out, narrows the least direct gap by 0.63 eV, and may move the onsets by as much."]}, "run_times": {"this_property": ["HSE06 single point with band energies (11 atoms, 36 k-points, bands at 5 k-points): 18 s on 16 vCPUs (Intel Xeon).", "r²SCAN single point with independent-particle optics (11 atoms, 108 k-points, 89 bands, k·p interpolation between the k-points): 58 s on 4 vCPUs (Intel Xeon).", "r²SCAN single point with independent-particle optics (11 atoms, 108 k-points, 1 k-point for the optics, 21 empty bands): 18 s on 4 vCPUs (Intel Xeon).", "Together these used 9.9 vCPU-minutes."]}}